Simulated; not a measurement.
{"material": "amorphous B₂O₃ on monolayer MoTe₂", "family": "amorphous insulators on monolayer channels", "design": {"channel": "MoTe2", "host": "B", "guest": null, "share": 0.3, "nitrogen": 0}, "what": "one periodic stack of amorphous B₂O₃ and monolayer MoTe₂, with two interfaces", "formula": "Mo12B72H8O112Te24", "method": "A stack is periodic, with one perfect trigonal prismatic sheet of 12 formula units between the two faces of a film of the insulator. The film was melted and quenched alone by the learned potential PET-MAD, with every mass set to 25 u, and four hydrogens on each face, which extra anions balance (two H₂O in an oxide). Restraints kept it within 21 Å, the anions apart, and each hydrogen on an anion near its face. That potential, with D3's dispersion, laid the sheet on the film and set the stack's height. Then r²SCAN+rVV10 relaxed its atoms for up to about eight steps at Γ, and r²SCAN at one other k-point lined up the sheet and the film's middle by the potentials at their atoms. The insulator's edges are medians over 6 cells of the glass alone, which PET-MAD quenched and r²SCAN relaxed. They are from PBE0 with 1/ε∞ of exact exchange, in one snapshot of PET-MAD's zero-point and 300 K vibrations. The sheet is cut from the 2H crystal, as r²SCAN+rVV10 relaxes that. Its edges are the free sheet's in HSE06, each moved as spin–orbit coupling moves r²SCAN's. The code is our DFT code, but for the crystal, the spin–orbit shifts and the glass's ε∞, which are VASP's.", "check_against_measurements": {"summary": "This method failed its check, against 20 barriers for holes by photoemission on MoS₂ and WS₂ of one or more layers. A change of insulator was 1.31 eV off (root mean square), where 0.5 was allowed and predicting no change gives 1.28. The values were 1.0 eV off, and the worst, one each of TiO₂ and ZnO, 2.5 eV. Three changes of channel on silica were 0.95 eV off, against 0.57. Six conduction edges by internal photoemission were from 0.4 eV too low to 1.4 eV too high. These figures are from before hydrogen was tethered to the anions in the melt. The channel's gap, which the barrier for electrons subtracts, is unchecked, as are the density, the permittivity and the bonds.", "properties": {}}, "caveats": ["The barriers rest on the dipoles of the film's faces, which the potential and the assumed amount of hydrogen set, and the standard errors leave that out. The potential feels no long-range field, and nothing keeps a film unpolarised. So a stack's barriers are for the film's middle, between faces whose own can differ by 2 eV. An insulator that is grown on a sheet may meet it quite differently, and its screening of the sheet's gap isn't included.", "A stack has a gap if r²SCAN gives it over 0.3 eV at its one k-point. The others are averaged in, and the mean is unsound if they are the majority.", "By our own rule, a cell is partly crystallised if its cations' strongest Bragg peak is over half a perfect crystal's. Glassy ones have 0.15 to 0.4 of it, and some lie between.", "The hybrid's gaps of these glasses can miss those of real films by about 2 eV either way. Silica's is 9.9 eV against a measured 8.9 (Afanas'ev and Stesmans, 2000).", "The quick quench leaves defects in some films, such as molecules of water, or silicon with under four anions."], "this_stack": {"electron_barrier_ev": 2.032, "hole_barrier_ev": 6.979, "r2scan_gap_at_one_k_point_ev": 1.529}, "mean_of_all_stacks": {"electron_barrier_ev": 3.037, "hole_barrier_ev": 5.974, "percent_with_a_gap": 100.0}, "partly_crystallised": false, "strongest_bragg_peak_of_the_cations": 0.148, "closest_pair_across_without_hydrogen": {"atoms": "Te–O", "angstrom": 3.19}, "hydrogens_on_no_anion": 0, "quench_ps": 15.0, "structure_from_learned_potential": {"lattice_angstrom": [[12.271, 0.0, 0.0], [-6.135, 10.627, 0.0], [0.0, 0.0, 28.859]], "sites_fractional": [["Mo", 0.1463, 0.655, 0.0605], ["Te", 0.8167, 0.3213, 0.9997], ["Te", 0.8111, 0.3204, 0.1233], ["Mo", 0.3141, 0.9896, 0.06], ["Te", 0.9797, 0.6551, 0.9983], ["Te", 0.9793, 0.6553, 0.1224], ["Mo", 0.1476, 0.1559, 0.0619], ["Te", 0.8132, 0.8226, 0.9988], ["Te", 0.8128, 0.8216, 0.124], ["Mo", 0.3145, 0.4892, 0.0617], ["Te", 0.9804, 0.1552, 0.0002], ["Te", 0.9796, 0.1539, 0.1248], ["Mo", 0.4809, 0.8218, 0.0605], ["Te", 0.1465, 0.4867, 0.9997], ["Te", 0.1482, 0.4911, 0.1241], ["Mo", 0.4808, 0.3226, 0.0609], ["Te", 0.1465, 0.9898, 0.9985], ["Te", 0.1478, 0.9876, 0.1231], ["Mo", 0.647, 0.6559, 0.0611], ["Te", 0.3136, 0.3222, 0.9993], ["Te", 0.3157, 0.3233, 0.1241], ["Mo", 0.8132, 0.9885, 0.0619], ["Te", 0.4802, 0.654, 0.9988], ["Te", 0.4815, 0.6574, 0.1237], ["Mo", 0.6465, 0.1543, 0.0606], ["Te", 0.3137, 0.8215, 0.9981], ["Te", 0.3138, 0.8226, 0.1216], ["Mo", 0.8133, 0.4884, 0.0607], ["Te", 0.4815, 0.1567, 0.9981], ["Te", 0.4806, 0.155, 0.1225], ["Mo", 0.9797, 0.8224, 0.0608], ["Te", 0.6469, 0.4889, 0.9987], ["Te", 0.6473, 0.4894, 0.1229], ["Mo", 0.9812, 0.3217, 0.0626], ["Te", 0.6481, 0.9881, 0.9987], ["Te", 0.6454, 0.9879, 0.1235], ["O", 0.1327, 0.3821, 0.3904], ["O", 0.697, 0.3383, 0.5836], ["O", 0.7283, 0.5716, 0.4811], ["O", 0.4884, 0.2022, 0.7845], ["B", 0.7148, 0.0417, 0.6499], ["B", 0.2054, 0.4155, 0.8781], ["O", 0.5387, 0.6282, 0.6141], ["O", 0.6973, 0.3381, 0.9028], ["O", 0.8817, 0.5934, 0.5428], ["B", 0.4899, 0.6299, 0.2488], ["O", 0.882, 0.1813, 0.7856], ["O", 0.8076, 0.2902, 0.5205], ["O", 0.1609, 0.4132, 0.8337], ["B", 0.1872, 0.6901, 0.2462], ["O", 0.7242, 0.3785, 0.4679], ["O", 0.0185, 0.6918, 0.8358], ["B", 0.6162, 0.115, 0.7113], ["B", 0.3751, 0.1132, 0.3309], ["O", 0.0507, 0.9476, 0.3252], ["B", 0.662, 0.5415, 0.7106], ["O", 0.3723, 0.7322, 0.796], ["O", 0.4838, 0.6293, 0.7853], ["O", 0.7649, 0.8182, 0.7894], ["O", 0.7476, 0.5142, 0.4053], ["O", 0.5581, 0.7816, 0.6567], ["O", 0.8452, 0.7469, 0.5347], ["B", 0.1515, 0.8663, 0.695], ["O", 0.1643, 0.9848, 0.836], ["B", 0.0991, 0.4732, 0.8192], ["O", 0.5926, 0.7384, 0.2351], ["O", 0.1486, 0.3143, 0.2379], ["O", 0.8465, 0.3055, 0.6048], ["B", 0.8232, 0.3702, 0.4843], ["O", 0.4874, 0.2122, 0.2376], ["O", 0.473, 0.5126, 0.2408], ["O", 0.9342, 0.7763, 0.7821], ["B", 0.7225, 0.4481, 0.6862], ["B", 0.075, 0.1611, 0.4807], ["O", 0.1834, 0.7314, 0.5705], ["O", 0.2624, 0.0838, 0.3503], ["O", 0.9399, 0.4454, 0.4661], ["B", 0.0099, 0.2238, 0.6938], ["O", 0.0269, 0.6867, 0.32], ["O", 0.2293, 0.6686, 0.6756], ["B", 0.0552, 0.5057, 0.4882], ["O", 0.0749, 0.6654, 0.2265], ["B", 0.6294, 0.7509, 0.6259], ["O", 0.9129, 0.0294, 0.3296], ["O", 0.8998, 0.7379, 0.4041], ["O", 0.0152, 0.5231, 0.6965], ["O", 0.0729, 0.4589, 0.5284], ["O", 0.0912, 0.1067, 0.8733], ["B", 0.9506, 0.751, 0.8268], ["O", 0.8107, 0.6211, 0.3356], ["O", 0.7042, 0.1006, 0.6884], ["B", 0.1539, 0.8239, 0.5646], ["B", 0.0532, 0.4403, 0.7056], ["O", 0.0375, 0.9232, 0.4437], ["B", 0.2578, 0.5742, 0.6807], ["B", 0.6298, 0.2928, 0.8633], ["O", 0.4048, 0.9093, 0.754], ["O", 0.0369, 0.799, 0.5793], ["B", 0.1139, 0.1696, 0.7566], ["B", 0.9044, 0.6364, 0.3068], ["O", 0.4515, 0.0098, 0.2225], ["O", 0.1684, 0.8674, 0.363], ["O", 0.8305, 0.1461, 0.3682], ["B", 0.153, 0.3952, 0.3436], ["O", 0.9527, 0.1905, 0.8627], ["O", 0.252, 0.5023, 0.3274], ["O", 0.8078, 0.0118, 0.654], ["O", 0.272, 0.6041, 0.5638], ["O", 0.2066, 0.7791, 0.7903], ["B", 0.0816, 0.2721, 0.4148], ["B", 0.51, 0.555, 0.7586], ["O", 0.7247, 0.5557, 0.6686], ["B", 0.9751, 0.9107, 0.6889], ["B", 0.8749, 0.1204, 0.8269], ["O", 0.8778, 0.8643, 0.7202], ["O", 0.9522, 0.9407, 0.6462], ["O", 0.0167, 0.1557, 0.3942], ["O", 0.3444, 0.2589, 0.8147], ["O", 0.6416, 0.4244, 0.2315], ["B", 0.0601, 0.198, 0.8793], ["B", 0.1593, 0.966, 0.3446], ["O", 0.7538, 0.3673, 0.6676], ["O", 0.7529, 0.1201, 0.2907], ["O", 0.0934, 0.9342, 0.6997], ["O", 0.028, 0.2409, 0.6493], ["O", 0.2785, 0.9277, 0.6944], ["O", 0.2308, 0.9365, 0.5446], ["O", 0.6786, 0.2632, 0.8258], ["O", 0.2524, 0.9966, 0.4662], ["B", 0.5923, 0.3141, 0.2552], ["O", 0.3916, 0.6352, 0.2692], ["B", 0.9306, 0.7205, 0.557], ["O", 0.0767, 0.0826, 0.7909], ["B", 0.7335, 0.487, 0.4514], ["B", 0.1001, 0.6731, 0.4384], ["O", 0.3029, 0.519, 0.8972], ["O", 0.184, 0.5955, 0.2719], ["O", 0.1436, 0.6153, 0.4681], ["B", 0.8351, 0.9248, 0.6379], ["B", 0.6871, 0.0064, 0.2687], ["B", 0.6017, 0.2297, 0.332], ["B", 0.96, 0.5666, 0.2387], ["O", 0.0286, 0.1474, 0.7217], ["O", 0.1628, 0.125, 0.4754], ["B", 0.4698, 0.93, 0.53], ["O", 0.4949, 0.0626, 0.6961], ["O", 0.0772, 0.2957, 0.3149], ["B", 0.4069, 0.8809, 0.2259], ["B", 0.336, 0.3233, 0.7774], ["O", 0.5931, 0.8503, 0.8056], ["B", 0.2994, 0.9684, 0.5038], ["O", 0.1347, 0.5901, 0.8337], ["O", 0.1294, 0.4198, 0.6022], ["B", 0.1103, 0.647, 0.6863], ["B", 0.1578, 0.4951, 0.5634], ["B", 0.1046, 0.2449, 0.2775], ["B", 0.3898, 0.9666, 0.7154], ["B", 0.7187, 0.8883, 0.807], ["B", 0.4484, 0.246, 0.8206], ["B", 0.3281, 0.8077, 0.7803], ["O", 0.0794, 0.7371, 0.6888], ["B", 0.9946, 0.7996, 0.4356], ["O", 0.1727, 0.4654, 0.7037], ["O", 0.1074, 0.6651, 0.3916], ["O", 0.6519, 0.3058, 0.2941], ["O", 0.1478, 0.3054, 0.9023], ["O", 0.6483, 0.0278, 0.6105], ["O", 0.7082, 0.9717, 0.2256], ["B", 0.6832, 0.0219, 0.5655], ["B", 0.2783, 0.5759, 0.2889], ["O", 0.5114, 0.2792, 0.8619], ["O", 0.0916, 0.1272, 0.2803], ["B", 0.4362, 0.0882, 0.2514], ["O", 0.0, 0.4122, 0.7883], ["B", 0.8624, 0.8233, 0.7647], ["O", 0.9196, 0.4448, 0.2278], ["B", 0.8037, 0.6265, 0.5175], ["O", 0.598, 0.9954, 0.5312], ["B", 0.9454, 0.2966, 0.7684], ["O", 0.4399, 0.4278, 0.7618], ["O", 0.669, 0.4393, 0.7298], ["O", 0.4116, 0.9723, 0.5007], ["B", 0.1144, 0.0614, 0.8334], ["B", 0.1496, 0.0125, 0.4631], ["B", 0.7631, 0.341, 0.623], ["O", 0.3622, 0.5766, 0.6663], ["O", 0.8956, 0.7765, 0.863], ["O", 0.3728, 0.0458, 0.292], ["O", 0.101, 0.2747, 0.4614], ["O", 0.7947, 0.9973, 0.8312], ["O", 0.966, 0.0874, 0.5044], ["B", 0.1188, 0.6882, 0.8186], ["B", 0.9229, 0.1184, 0.5425], ["B", 0.2886, 0.7223, 0.5614], ["O", 0.225, 0.2801, 0.7543], ["O", 0.2848, 0.8081, 0.2401], ["O", 0.4855, 0.2034, 0.3489], ["O", 0.0482, 0.7386, 0.4583], ["B", 0.0484, 0.2929, 0.6053], ["O", 0.5796, 0.9022, 0.284], ["O", 0.6592, 0.1859, 0.751], ["O", 0.6078, 0.6051, 0.7273], ["O", 0.0102, 0.2189, 0.5678], ["B", 0.4883, 0.7406, 0.7936], ["B", 0.4722, 0.6564, 0.6461], ["B", 0.586, 0.8521, 0.237], ["B", 0.92, 0.1125, 0.3627], ["O", 0.8748, 0.5898, 0.2622], ["O", 0.4779, 0.8349, 0.2087], ["O", 0.9684, 0.3079, 0.7185], ["B", 0.7838, 0.3086, 0.5638], ["B", 0.6073, 0.2169, 0.7859], ["B", 0.7489, 0.1475, 0.3363], ["O", 0.8012, 0.0469, 0.5552], ["B", 0.8195, 0.6261, 0.3831], ["O", 0.6668, 0.1827, 0.3537], ["B", 0.0195, 0.0361, 0.3122], ["O", 0.7504, 0.8179, 0.6148], ["O", 0.4067, 0.8205, 0.5548], ["B", 0.0986, 0.7406, 0.3584], ["H", 0.9868, 0.4309, 0.2182], ["H", 0.5466, 0.5086, 0.2317], ["H", 0.1798, 0.2771, 0.2161], ["H", 0.7208, 0.488, 0.2454], ["H", 0.1787, 0.9724, 0.8679], ["H", 0.7776, 0.3422, 0.901], ["H", 0.9128, 0.7496, 0.892], ["H", 0.3327, 0.5909, 0.8771]]}, "structure_after_r2scan": {"lattice_angstrom": [[12.271, 0.0, 0.0], [-6.135, 10.627, 0.0], [0.0, 0.0, 28.859]], "sites_fractional": [["Mo", 0.1253, 0.6522, 0.0489], ["Te", 0.7946, 0.3184, 0.9869], ["Te", 0.7904, 0.3164, 0.1107], ["Mo", 0.2938, 0.9855, 0.0479], ["Te", 0.9593, 0.6519, 0.9862], ["Te", 0.9585, 0.6515, 0.1114], ["Mo", 0.1268, 0.1515, 0.0486], ["Te", 0.7928, 0.8178, 0.9871], ["Te", 0.793, 0.8185, 0.1118], ["Mo", 0.2945, 0.4858, 0.0484], ["Te", 0.9598, 0.1513, 0.9872], ["Te", 0.9601, 0.1505, 0.112], ["Mo", 0.4617, 0.8182, 0.0486], ["Te", 0.1247, 0.4849, 0.9876], ["Te", 0.1279, 0.4856, 0.1107], ["Mo", 0.4617, 0.3183, 0.0485], ["Te", 0.1261, 0.9842, 0.9862], ["Te", 0.1276, 0.985, 0.1108], ["Mo", 0.6258, 0.651, 0.0491], ["Te", 0.2954, 0.3189, 0.9866], ["Te", 0.2947, 0.3184, 0.1106], ["Mo", 0.7934, 0.9855, 0.0489], ["Te", 0.461, 0.6517, 0.9862], ["Te", 0.4601, 0.6515, 0.1116], ["Mo", 0.6254, 0.1499, 0.0478], ["Te", 0.2936, 0.8172, 0.9863], ["Te", 0.2945, 0.8194, 0.1104], ["Mo", 0.7928, 0.4857, 0.0486], ["Te", 0.4602, 0.1519, 0.9854], ["Te", 0.4599, 0.1506, 0.1105], ["Mo", 0.96, 0.8179, 0.0488], ["Te", 0.6267, 0.4862, 0.9863], ["Te", 0.6264, 0.4848, 0.1114], ["Mo", 0.9597, 0.317, 0.0494], ["Te", 0.6272, 0.984, 0.9858], ["Te", 0.6275, 0.9861, 0.1112], ["O", 0.1681, 0.3928, 0.3898], ["O", 0.7248, 0.3962, 0.6038], ["O", 0.7884, 0.6521, 0.4871], ["O", 0.4471, 0.1373, 0.7925], ["B", 0.6976, 0.039, 0.649], ["B", 0.1723, 0.4166, 0.8689], ["O", 0.5158, 0.6199, 0.6276], ["O", 0.7052, 0.3975, 0.8828], ["O", 0.9278, 0.6583, 0.5511], ["B", 0.519, 0.6164, 0.2423], ["O", 0.8586, 0.1593, 0.7845], ["O", 0.8237, 0.3388, 0.5397], ["O", 0.1103, 0.4051, 0.827], ["B", 0.2258, 0.6956, 0.2422], ["O", 0.7478, 0.4419, 0.4901], ["O", 0.9522, 0.6775, 0.8385], ["B", 0.5739, 0.0646, 0.7162], ["B", 0.4421, 0.1229, 0.3242], ["O", 0.1256, 0.9598, 0.3209], ["B", 0.6155, 0.5149, 0.7295], ["O", 0.3184, 0.7179, 0.8168], ["O", 0.4296, 0.6233, 0.7906], ["O", 0.7131, 0.8255, 0.7878], ["O", 0.7866, 0.5468, 0.4177], ["O", 0.5326, 0.7842, 0.662], ["O", 0.8931, 0.8139, 0.5478], ["B", 0.1078, 0.8389, 0.6996], ["O", 0.1069, 0.9461, 0.8427], ["B", 0.0346, 0.4514, 0.8168], ["O", 0.6217, 0.7235, 0.2281], ["O", 0.2194, 0.3405, 0.2409], ["O", 0.8229, 0.2988, 0.6236], ["B", 0.8412, 0.4214, 0.5037], ["O", 0.5441, 0.2162, 0.2279], ["O", 0.5006, 0.4979, 0.2353], ["O", 0.8632, 0.7539, 0.7842], ["B", 0.6804, 0.4237, 0.7062], ["B", 0.0878, 0.1761, 0.4833], ["O", 0.2211, 0.7729, 0.5813], ["O", 0.3351, 0.0897, 0.3488], ["O", 0.9559, 0.4852, 0.4826], ["B", 0.9958, 0.2064, 0.6938], ["O", 0.0807, 0.6952, 0.3225], ["O", 0.208, 0.6558, 0.6847], ["B", 0.0746, 0.5367, 0.5013], ["O", 0.1123, 0.6671, 0.2227], ["B", 0.5996, 0.749, 0.6308], ["O", 0.9886, 0.0397, 0.3274], ["O", 0.9523, 0.7566, 0.4001], ["O", 0.9917, 0.4983, 0.6928], ["O", 0.0898, 0.4928, 0.5429], ["O", 0.0632, 0.098, 0.8724], ["B", 0.8849, 0.7367, 0.8297], ["O", 0.8622, 0.5987, 0.3423], ["O", 0.6691, 0.0805, 0.6881], ["B", 0.194, 0.8655, 0.5718], ["B", 0.0313, 0.4204, 0.7079], ["O", 0.0689, 0.9433, 0.4422], ["B", 0.2404, 0.5659, 0.6939], ["B", 0.6226, 0.3104, 0.8534], ["O", 0.3468, 0.8604, 0.7593], ["O", 0.0846, 0.8529, 0.5912], ["B", 0.0741, 0.1409, 0.7609], ["B", 0.9568, 0.6258, 0.3111], ["O", 0.4952, 0.0082, 0.2139], ["O", 0.2281, 0.8739, 0.365], ["O", 0.8898, 0.1471, 0.3612], ["B", 0.1962, 0.4046, 0.343], ["O", 0.9255, 0.1813, 0.8626], ["O", 0.2891, 0.5151, 0.3273], ["O", 0.7953, 0.0147, 0.6542], ["O", 0.2886, 0.6272, 0.58], ["O", 0.1468, 0.7514, 0.797], ["B", 0.1164, 0.2832, 0.4139], ["B", 0.4578, 0.5396, 0.7724], ["O", 0.6987, 0.5408, 0.6924], ["B", 0.9282, 0.8845, 0.6917], ["B", 0.8417, 0.1092, 0.8294], ["O", 0.827, 0.8503, 0.7203], ["O", 0.916, 0.9151, 0.6473], ["O", 0.0727, 0.1672, 0.394], ["O", 0.3082, 0.2102, 0.8095], ["O", 0.6899, 0.4328, 0.2279], ["B", 0.0377, 0.1937, 0.8769], ["B", 0.2296, 0.9745, 0.3428], ["O", 0.7193, 0.3483, 0.6877], ["O", 0.8074, 0.1009, 0.284], ["O", 0.0386, 0.8948, 0.7056], ["O", 0.034, 0.2374, 0.6508], ["O", 0.2346, 0.9105, 0.7026], ["O", 0.2607, 0.9654, 0.544], ["O", 0.6513, 0.2335, 0.8269], ["O", 0.2825, 0.0279, 0.4663], ["B", 0.6489, 0.3165, 0.246], ["O", 0.4234, 0.6241, 0.2639], ["B", 0.9761, 0.7818, 0.5686], ["O", 0.0341, 0.0458, 0.7916], ["B", 0.7742, 0.5467, 0.464], ["B", 0.1367, 0.691, 0.4435], ["O", 0.268, 0.5255, 0.8846], ["O", 0.2237, 0.6048, 0.2703], ["O", 0.1695, 0.6322, 0.4774], ["B", 0.8089, 0.919, 0.6375], ["B", 0.7294, 0.9904, 0.261], ["B", 0.6665, 0.2316, 0.3208], ["B", 0.0004, 0.5646, 0.235], ["O", 0.0047, 0.1229, 0.7209], ["O", 0.1755, 0.1386, 0.4808], ["B", 0.4882, 0.9372, 0.5262], ["O", 0.4528, 0.0083, 0.7008], ["O", 0.1321, 0.2993, 0.3155], ["B", 0.4449, 0.8786, 0.2187], ["B", 0.2908, 0.2964, 0.7862], ["O", 0.5411, 0.8339, 0.8217], ["B", 0.3239, 0.9886, 0.5021], ["O", 0.0475, 0.5561, 0.8364], ["O", 0.1417, 0.4339, 0.6133], ["B", 0.0839, 0.6261, 0.6884], ["B", 0.1744, 0.5197, 0.5771], ["B", 0.1739, 0.2618, 0.2775], ["B", 0.3419, 0.9258, 0.7216], ["B", 0.6683, 0.8832, 0.8148], ["B", 0.4221, 0.2177, 0.8175], ["B", 0.2683, 0.777, 0.7915], ["O", 0.0458, 0.7108, 0.6899], ["B", 0.0383, 0.8226, 0.4334], ["O", 0.1527, 0.4552, 0.715], ["O", 0.1454, 0.6726, 0.3978], ["O", 0.7144, 0.2999, 0.2815], ["O", 0.1344, 0.3069, 0.8919], ["O", 0.6413, 0.029, 0.6074], ["O", 0.7425, 0.9549, 0.2173], ["B", 0.6934, 0.0353, 0.5642], ["B", 0.3145, 0.5791, 0.2858], ["O", 0.5063, 0.3015, 0.8481], ["O", 0.1702, 0.1476, 0.2797], ["B", 0.4895, 0.0924, 0.2423], ["O", 0.9414, 0.387, 0.7834], ["B", 0.804, 0.8127, 0.7656], ["O", 0.9521, 0.4499, 0.2152], ["B", 0.8551, 0.6987, 0.5259], ["O", 0.6169, 0.0053, 0.5269], ["B", 0.9096, 0.2722, 0.766], ["O", 0.3861, 0.4156, 0.7804], ["O", 0.6034, 0.3999, 0.7452], ["O", 0.4274, 0.9764, 0.4972], ["B", 0.0714, 0.033, 0.836], ["B", 0.1746, 0.0358, 0.4638], ["B", 0.7538, 0.3502, 0.6431], ["O", 0.3528, 0.577, 0.6855], ["O", 0.8315, 0.7699, 0.8637], ["O", 0.4306, 0.0559, 0.2844], ["O", 0.1114, 0.2853, 0.4616], ["O", 0.7453, 0.9937, 0.8374], ["O", 0.9805, 0.1077, 0.5089], ["B", 0.0477, 0.6636, 0.8235], ["B", 0.938, 0.143, 0.5456], ["B", 0.3138, 0.7468, 0.5693], ["O", 0.1769, 0.2584, 0.7656], ["O", 0.3236, 0.8124, 0.2346], ["O", 0.5552, 0.2147, 0.3397], ["O", 0.0933, 0.7681, 0.4595], ["B", 0.0613, 0.3061, 0.6102], ["O", 0.6193, 0.8922, 0.2776], ["O", 0.6124, 0.1134, 0.7598], ["O", 0.562, 0.5809, 0.7437], ["O", 0.0236, 0.2492, 0.5692], ["B", 0.4354, 0.7278, 0.8087], ["B", 0.4537, 0.6539, 0.6598], ["B", 0.6188, 0.8397, 0.2296], ["B", 0.9849, 0.1208, 0.3585], ["O", 0.9232, 0.5755, 0.2679], ["O", 0.5099, 0.8249, 0.2031], ["O", 0.9475, 0.2855, 0.7169], ["B", 0.7929, 0.3451, 0.5831], ["B", 0.5684, 0.1591, 0.7932], ["B", 0.8066, 0.1401, 0.3278], ["O", 0.8175, 0.0755, 0.5605], ["B", 0.8678, 0.6358, 0.3869], ["O", 0.7274, 0.1811, 0.3433], ["B", 0.0965, 0.0511, 0.3093], ["O", 0.7146, 0.8183, 0.6136], ["O", 0.429, 0.8298, 0.5525], ["B", 0.1496, 0.7478, 0.3612], ["H", 0.0104, 0.4448, 0.1941], ["H", 0.5725, 0.4942, 0.2236], ["H", 0.2647, 0.3205, 0.2183], ["H", 0.7676, 0.4936, 0.2432], ["H", 0.1225, 0.9409, 0.8753], ["H", 0.7788, 0.3915, 0.8897], ["H", 0.8458, 0.7516, 0.895], ["H", 0.2754, 0.5975, 0.8681]]}, "definitions": "The barrier for holes is the channel's valence edge less the insulator's, and that for electrons is the insulator's conduction edge less the channel's. By our own rule, the glass's valence edge passes over one filled level for every 20 anions, which in oxides usually puts it 0.2 to 0.7 eV under the highest, and with nitrogen can put it further. Its conduction edge passes over up to as many empty levels that are spread over fewer than ten atoms.", "run_times": ["r²SCAN and HSE06 on the channel in our DFT code, 2 runs (3 to 12 atoms): 17 to 235 s each on 16 vCPUs (AMD EPYC, Intel Xeon).", "melt, quench and vibrations of the glass with PET-MAD, 6 runs (130 atoms): 1,594 to 1,760 s each on 4 vCPUs (Intel Xeon).", "r²SCAN relaxation of the glass in our DFT code, 6 runs (130 atoms): 505 to 1,236 s each on 16 vCPUs (AMD EPYC, Intel Xeon).", "levels of the glass in our DFT code, once with HSE06 and twice with dielectric-dependent PBE0, 6 runs (130 atoms): 222 to 370 s each on 16 vCPUs (AMD EPYC, Intel Xeon).", "melt and quench of the film with PET-MAD, 16 runs (192 atoms): 2,546 to 3,431 s each on 4 vCPUs (AMD EPYC).", "relaxation of the sheet on the film with PET-MAD and D3, 16 runs (228 atoms): 662 to 949 s each on 4 vCPUs (AMD EPYC).", "r²SCAN+rVV10 relaxation of the stack in our DFT code, 16 runs (228 atoms): 92 to 253 s each on 16 vCPUs (AMD EPYC, Intel Xeon)."]}